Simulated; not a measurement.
{"formula": "Hf2ZrB6", "space_group": "P6/mmm", "property": "electric field gradients and quadrupole couplings", "method": {"name": "r²SCAN", "program": "dft", "known_error": "In our tests on 74 crystals, 83 quadrupole couplings of various elements lay typically 10% from the measured ones, and within 25% four times in five, though small ones can be far off."}, "notes": ["The gradients are for atoms at rest. Vzz is the tensor's principal value of largest size. A coupling is the size of eQVzz/h, for the isotope's tabulated quadrupole moment Q (Stone, IAEA, INDC(NDS)-0833, 2021).", "Spin–orbit coupling is left out, which can move the gradients at and beside Hf. In our tests it moved some heavy elements' by next to nothing, and Bi's in Bi₂Se₃ by over half."], "caution": "Some of these results are doubtful; see the notes after them.", "values": {"sites": {"Hf": {"Vzz_1e21_V_per_m2": 10.5, "asymmetry": 0.0, "isotope": "177Hf", "quadrupole_coupling_size_MHz": 854, "highest_NQR_line_MHz": 183}, "Zr": {"Vzz_1e21_V_per_m2": 4.31, "asymmetry": 0.0, "isotope": "91Zr", "quadrupole_coupling_size_MHz": 18.4, "highest_NQR_line_MHz": 5.51}, "B": {"Vzz_1e21_V_per_m2": -0.08, "asymmetry": 0.8, "Vzz_axis": "at right angles to c (towards a neighbouring B)", "isotope": "11B", "quadrupole_coupling_size_MHz": 0.083, "highest_NQR_line_MHz": 0.046}}}, "structure": {"cell": {"a": 5.451, "c": 3.503}, "sites": [["Hf", "2c", "1/3", "2/3", 0], ["Zr", "1a", 0, 0, 0], ["B", "6k", 0.3346, 0, 0.5]], "relaxed_in": "r²SCAN", "starting_structure": "a calculated one from the Alexandria database"}, "ground_state": {"method": "r²SCAN", "program": "dft", "energy_above_hull_meV_per_atom": 1, "magnetic_order": "none"}, "notes_on_the_results": {"notes": ["By Löwdin's projections, B's p orbital along the axis of Vzz holds 0.85 electrons, and the two across it 0.88 each on average. These counts move charge from anions to cations, so they compare only between sites with like neighbours, and to about 0.03 electron. In our tests an imbalance of under 0.2 electron followed the gradient poorly.", "At Hf and Zr, a coarser mesh of k-points may change the gradient by up to a quarter, or by 0.04 × 10²¹ V/m² where it is small.", "Where the asymmetry is near 1, Vzz's sign and axis say little."]}, "run_times": {"this_property": ["r²SCAN single point with electric field gradients (9 atoms, 5,175 k-points): 8 s on 16 vCPUs (AMD EPYC).", "r²SCAN single point with electric field gradients (9 atoms, 2,592 k-points): 14 s on 4 vCPUs (AMD EPYC).", "r²SCAN single point (9 atoms, 1,134 k-points): 10 s on 4 vCPUs (AMD EPYC).", "Together these used 3.7 vCPU-minutes."]}}